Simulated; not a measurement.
{"material": "amorphous BeGeO₃ on GaN", "family": "amorphous insulators on GaN and silicon carbide", "design": {"channel": "GaN", "host": "Be", "guest": "Ge", "share": 0.5, "nitrogen": 0}, "what": "one cell of amorphous BeGeO₃", "formula": "Be25Ge25O75", "method": "Quenched from the melt with the learned potential PET-MAD, which also gave the vibrations, and relaxed with its cell in r²SCAN (our DFT code). The gap with vibrations is from one snapshot, so its difference from the gap at rest is noisy. A gap is at Γ. It passes over one filled level for every 20 anions, and up to as many empty ones that are spread over fewer than ten atoms. The optical permittivity is from r²SCAN in VASP.", "check_against_measurements": {"summary": "Barriers for holes were compared with 18 photoemission values from three groups, mostly of simple oxides on GaN. A change of insulator within one group's values was 0.63 eV off, against 1.03 eV for predicting no change, but among the metal oxides alone it was hardly better than predicting no change. Barriers for electrons failed the same check (1.6 eV off, no better than no change), and oxynitrides, the interface's own dipole and the other properties are unchecked.", "properties": {"barrier for holes": {"bar": "missed, with an error in a change of 0.63 eV, where 0.5 was allowed and predicting no change gives 1.03", "least_change_taken_as_resolved": "0.65 eV"}}, "failed": {"barrier for electrons": "an error in a change of 1.63 eV, against a bar of 0.50 and 1.60 for predicting no change"}}, "known_limit": "Against 12 measured cases on GaN and SiC, ten of this method's conduction edges were within about 0.8 eV, as often high as low. MgO's was about 3 eV too low, and that of an oxide of Al and Ti 1.5 eV too high. So a change in the barrier for electrons between insulators was no better than predicting none.", "caveats": ["By our own rule, a cell is partly crystallised if its cations' strongest Bragg peak is over half a perfect crystal's. Glassy ones have 0.15 to 0.4 of it, and some lie between.", "The hybrid's gaps of these glasses can miss those of real films by about 2 eV either way. Silica's is 9.9 eV against a measured 8.9 (Afanas'ev and Stesmans, 2000), and MgO's barriers on GaN are 2.3 eV for holes and 0.1 for electrons, against a measured 1.2 and 2.8 (Supardan and colleagues, 2019)."], "quench_ps": 15.0, "partly_crystallised": false, "density_g_cm3": 3.134, "optical_permittivity_zz": 2.526, "gap_ev": {"r2scan": 3.558, "hse06": 4.748, "dielectric_dependent_pbe0": 7.037, "dielectric_dependent_pbe0_with_vibrations": 7.095}, "cations": {"Be": {"anions_around": 3.36, "median_bond_angstrom": 1.584}, "Ge": {"anions_around": 4.2, "median_bond_angstrom": 1.756}}, "largest_force_left_ev_angstrom": 0.029, "structure_from_learned_potential": {"lattice_angstrom": [[11.948, 0.0, 0.0], [0.0, 11.948, 0.0], [0.0, 0.0, 11.948]], "sites_fractional": [["Be", 0.7454, 0.3195, 0.247], ["O", 0.8335, 0.0926, 0.6325], ["O", 0.8789, 0.2993, 0.2619], ["O", 0.0767, 0.116, 0.6718], ["Be", 0.435, 0.8717, 0.0577], ["O", 0.0033, 0.4364, 0.1077], ["O", 0.9041, 0.6227, 0.8418], ["Be", 0.7103, 0.6258, 0.0555], ["O", 0.6977, 0.4275, 0.2821], ["Ge", 0.3382, 0.0269, 0.462], ["Ge", 0.7651, 0.9756, 0.2803], ["O", 0.8735, 0.9471, 0.174], ["O", 0.562, 0.728, 0.5049], ["Be", 0.9559, 0.1167, 0.6182], ["O", 0.6269, 0.8753, 0.8795], ["Ge", 0.9593, 0.5824, 0.1201], ["O", 0.2868, 0.6904, 0.825], ["O", 0.8457, 0.0992, 0.9078], ["O", 0.6268, 0.6022, 0.1482], ["O", 0.1124, 0.9124, 0.1691], ["O", 0.7242, 0.7932, 0.0802], ["Be", 0.5635, 0.7143, 0.1588], ["O", 0.261, 0.997, 0.3388], ["Ge", 0.7189, 0.1656, 0.9003], ["O", 0.6677, 0.6953, 0.7152], ["Be", 0.5765, 0.9941, 0.9023], ["O", 0.7222, 0.4878, 0.8337], ["O", 0.562, 0.7581, 0.2865], ["Ge", 0.4999, 0.2356, 0.511], ["O", 0.2425, 0.4786, 0.444], ["Be", 0.6883, 0.7515, 0.3344], ["Ge", 0.6286, 0.5968, 0.8156], ["O", 0.521, 0.7834, 0.0577], ["Be", 0.3969, 0.3518, 0.9798], ["Be", 0.8983, 0.8319, 0.4096], ["O", 0.6682, 0.2451, 0.1658], ["Ge", 0.0158, 0.5971, 0.7483], ["Be", 0.8384, 0.5288, 0.9058], ["O", 0.3296, 0.1079, 0.7309], ["O", 0.1044, 0.3117, 0.9246], ["Be", 0.3221, 0.2075, 0.8069], ["Ge", 0.1894, 0.7956, 0.8108], ["Ge", 0.9827, 0.3516, 0.9922], ["O", 0.3413, 0.5932, 0.6112], ["O", 0.843, 0.841, 0.7848], ["Be", 0.6187, 0.323, 0.0562], ["O", 0.5026, 0.3493, 0.0407], ["Be", 0.8752, 0.6477, 0.3284], ["O", 0.9163, 0.7174, 0.1939], ["Ge", 0.1399, 0.377, 0.4445], ["O", 0.4516, 0.1265, 0.1463], ["O", 0.8088, 0.0924, 0.3545], ["O", 0.2592, 0.3108, 0.7545], ["O", 0.7464, 0.6415, 0.3277], ["Ge", 0.9539, 0.0728, 0.3844], ["O", 0.1086, 0.3394, 0.3013], ["Ge", 0.7039, 0.833, 0.7569], ["O", 0.7065, 0.3002, 0.9616], ["Be", 0.292, 0.3026, 0.6262], ["O", 0.4463, 0.7943, 0.7038], ["O", 0.6313, 0.0826, 0.0021], ["O", 0.3496, 0.6836, 0.3918], ["Be", 0.009, 0.998, 0.1682], ["O", 0.5452, 0.5398, 0.3545], ["Be", 0.668, 0.5551, 0.2644], ["O", 0.4263, 0.9189, 0.505], ["Ge", 0.1432, 0.9902, 0.9858], ["Be", 0.5951, 0.4204, 0.3627], ["O", 0.1894, 0.2761, 0.5394], ["O", 0.7677, 0.8544, 0.3607], ["O", 0.1636, 0.0589, 0.8635], ["O", 0.9415, 0.5406, 0.2711], ["O", 0.076, 0.6419, 0.0551], ["O", 0.9964, 0.4179, 0.4594], ["O", 0.6021, 0.1496, 0.5775], ["O", 0.2207, 0.0526, 0.5473], ["O", 0.741, 0.2571, 0.7669], ["O", 0.9307, 0.7123, 0.4277], ["O", 0.635, 0.0053, 0.2256], ["O", 0.3634, 0.2145, 0.9322], ["O", 0.9511, 0.808, 0.9818], ["Ge", 0.2494, 0.944, 0.207], ["Ge", 0.7057, 0.1422, 0.6757], ["O", 0.4139, 0.3062, 0.6014], ["Ge", 0.3833, 0.0997, 0.019], ["Ge", 0.2605, 0.6176, 0.4898], ["Ge", 0.1994, 0.4021, 0.8563], ["O", 0.2123, 0.8951, 0.7103], ["O", 0.6359, 0.0822, 0.8021], ["O", 0.9427, 0.2264, 0.0631], ["Ge", 0.8626, 0.8147, 0.0989], ["Ge", 0.5206, 0.8424, 0.5867], ["O", 0.004, 0.155, 0.4918], ["O", 0.2498, 0.0519, 0.0774], ["O", 0.3523, 0.8646, 0.1537], ["O", 0.1421, 0.693, 0.5042], ["O", 0.6421, 0.907, 0.6414], ["O", 0.0144, 0.0303, 0.037], ["O", 0.6571, 0.6647, 0.9402], ["O", 0.4456, 0.9769, 0.9646], ["O", 0.5741, 0.3127, 0.4182], ["Be", 0.7582, 0.3631, 0.852], ["Be", 0.9505, 0.2136, 0.192], ["O", 0.9731, 0.9338, 0.409], ["O", 0.4878, 0.5655, 0.7903], ["Ge", 0.2012, 0.0425, 0.7141], ["O", 0.8311, 0.5704, 0.0388], ["Be", 0.919, 0.7616, 0.851], ["O", 0.0051, 0.1081, 0.2469], ["Be", 0.1289, 0.154, 0.5492], ["Be", 0.0167, 0.6651, 0.5133], ["Ge", 0.4942, 0.6705, 0.3869], ["Be", 0.6267, 0.788, 0.9813], ["O", 0.4196, 0.1411, 0.4289], ["O", 0.0558, 0.74, 0.7913], ["O", 0.166, 0.843, 0.9559], ["O", 0.976, 0.5956, 0.6139], ["O", 0.8889, 0.4023, 0.8934], ["Be", 0.9337, 0.1184, 0.9898], ["O", 0.1228, 0.5048, 0.7848], ["Ge", 0.9729, 0.4036, 0.3121], ["O", 0.3077, 0.4353, 0.9428], ["Ge", 0.3944, 0.6597, 0.7283], ["Be", 0.0704, 0.7585, 0.0142], ["Ge", 0.5978, 0.1196, 0.1429]]}, "structure_after_r2scan": {"lattice_angstrom": [[11.798, 0.156, -0.116], [0.156, 12.237, 0.097], [-0.116, 0.097, 11.899]], "sites_fractional": [["Be", 0.7478, 0.3176, 0.2483], ["O", 0.8344, 0.0992, 0.6385], ["O", 0.8831, 0.2966, 0.2607], ["O", 0.0782, 0.1205, 0.6784], ["Be", 0.4401, 0.8791, 0.0607], ["O", 0.0049, 0.4328, 0.1109], ["O", 0.904, 0.6217, 0.8429], ["Be", 0.7074, 0.6088, 0.0504], ["O", 0.6976, 0.4256, 0.2778], ["Ge", 0.336, 0.0313, 0.4643], ["Ge", 0.7656, 0.9706, 0.279], ["O", 0.8794, 0.9399, 0.1793], ["O", 0.5599, 0.7269, 0.5021], ["Be", 0.9573, 0.1184, 0.6212], ["O", 0.6233, 0.8815, 0.8776], ["Ge", 0.9594, 0.5795, 0.1184], ["O", 0.2824, 0.6894, 0.8191], ["O", 0.8465, 0.1118, 0.9066], ["O", 0.6292, 0.6043, 0.1469], ["O", 0.123, 0.9172, 0.1605], ["O", 0.7165, 0.8224, 0.0819], ["Be", 0.5609, 0.7137, 0.1542], ["O", 0.2518, 0.0088, 0.341], ["Ge", 0.7153, 0.1737, 0.901], ["O", 0.6639, 0.7026, 0.716], ["Be", 0.5783, 0.0008, 0.9029], ["O", 0.7212, 0.4931, 0.837], ["O", 0.5595, 0.7537, 0.2827], ["Ge", 0.4962, 0.2378, 0.5052], ["O", 0.2461, 0.4703, 0.45], ["Be", 0.6886, 0.7486, 0.3315], ["Ge", 0.6314, 0.6062, 0.8179], ["O", 0.5159, 0.7816, 0.0517], ["Be", 0.3975, 0.3506, 0.983], ["Be", 0.9013, 0.8275, 0.4066], ["O", 0.6734, 0.2425, 0.1683], ["Ge", 0.0137, 0.6, 0.7464], ["Be", 0.8412, 0.5263, 0.904], ["O", 0.3278, 0.1056, 0.7454], ["O", 0.1104, 0.3158, 0.9262], ["Be", 0.3212, 0.2092, 0.8104], ["Ge", 0.1852, 0.7966, 0.8107], ["Ge", 0.9871, 0.3498, 0.9947], ["O", 0.3523, 0.5857, 0.6108], ["O", 0.8405, 0.8402, 0.781], ["Be", 0.621, 0.3231, 0.0605], ["O", 0.5025, 0.3493, 0.0492], ["Be", 0.8776, 0.6474, 0.3226], ["O", 0.9092, 0.7117, 0.1878], ["Ge", 0.1429, 0.3727, 0.4418], ["O", 0.4505, 0.1318, 0.1492], ["O", 0.8086, 0.0837, 0.3542], ["O", 0.2583, 0.3108, 0.7534], ["O", 0.7479, 0.6392, 0.3284], ["Ge", 0.9559, 0.0637, 0.3869], ["O", 0.1163, 0.3366, 0.2977], ["Ge", 0.6987, 0.8374, 0.7559], ["O", 0.7057, 0.3052, 0.9632], ["Be", 0.2905, 0.3004, 0.6259], ["O", 0.4354, 0.7934, 0.6944], ["O", 0.6309, 0.0914, 0.0025], ["O", 0.3465, 0.6727, 0.3886], ["Be", 0.0065, 0.9958, 0.1681], ["O", 0.5496, 0.5411, 0.3537], ["Be", 0.6699, 0.5545, 0.2666], ["O", 0.4254, 0.9185, 0.4932], ["Ge", 0.1407, 0.9772, 0.9992], ["Be", 0.5906, 0.4196, 0.3544], ["O", 0.1883, 0.2716, 0.5398], ["O", 0.768, 0.849, 0.3573], ["O", 0.1629, 0.0455, 0.8751], ["O", 0.9439, 0.539, 0.2677], ["O", 0.0764, 0.6352, 0.0545], ["O", 0.9981, 0.4153, 0.4505], ["O", 0.6078, 0.1584, 0.5699], ["O", 0.2235, 0.0546, 0.5546], ["O", 0.7324, 0.2655, 0.767], ["O", 0.9378, 0.71, 0.419], ["O", 0.6335, 0.0072, 0.2246], ["O", 0.3623, 0.2189, 0.9363], ["O", 0.9475, 0.8023, 0.981], ["Ge", 0.2586, 0.9562, 0.21], ["Ge", 0.7054, 0.1513, 0.6774], ["O", 0.4136, 0.3012, 0.6025], ["Ge", 0.381, 0.1029, 0.0217], ["Ge", 0.2639, 0.6067, 0.4908], ["Ge", 0.2013, 0.4035, 0.8532], ["O", 0.2043, 0.8974, 0.7121], ["O", 0.6352, 0.0895, 0.8013], ["O", 0.9541, 0.2252, 0.0645], ["Ge", 0.8584, 0.8164, 0.0972], ["Ge", 0.5155, 0.8392, 0.5814], ["O", 0.004, 0.1463, 0.4927], ["O", 0.2498, 0.0557, 0.0814], ["O", 0.367, 0.8787, 0.1648], ["O", 0.1447, 0.681, 0.5137], ["O", 0.6331, 0.9071, 0.6379], ["O", 0.0073, 0.0261, 0.037], ["O", 0.6659, 0.6734, 0.9419], ["O", 0.4483, 0.9835, 0.9698], ["O", 0.5584, 0.3147, 0.4051], ["Be", 0.756, 0.3677, 0.8534], ["Be", 0.9554, 0.2092, 0.1945], ["O", 0.9756, 0.9269, 0.4118], ["O", 0.4897, 0.5749, 0.7989], ["Ge", 0.2, 0.0414, 0.7271], ["O", 0.8305, 0.5609, 0.0372], ["Be", 0.916, 0.7598, 0.8501], ["O", 0.0056, 0.1012, 0.249], ["Be", 0.1301, 0.1527, 0.5538], ["Be", 0.0169, 0.6608, 0.5122], ["Ge", 0.4935, 0.6682, 0.3844], ["Be", 0.6269, 0.7942, 0.9827], ["O", 0.4162, 0.142, 0.4291], ["O", 0.0521, 0.7386, 0.7913], ["O", 0.164, 0.8337, 0.958], ["O", 0.9666, 0.6002, 0.6126], ["O", 0.8902, 0.4009, 0.8939], ["Be", 0.9378, 0.1226, 0.9889], ["O", 0.1226, 0.5054, 0.7795], ["Ge", 0.9778, 0.4015, 0.3006], ["O", 0.3123, 0.4368, 0.9378], ["Ge", 0.3928, 0.6609, 0.726], ["Be", 0.0687, 0.7488, 0.009], ["Ge", 0.5981, 0.124, 0.1447]]}, "run_times": ["r²SCAN and HSE06 on the channel's crystal in our DFT code (4 atoms): 11 s on 16 vCPUs (Intel Xeon).", "melt, quench and vibrations of the glass with PET-MAD, 6 runs (125 atoms): 2,132 to 2,856 s each on 4 vCPUs (AMD EPYC).", "r²SCAN relaxation of the glass in our DFT code, 6 runs (125 atoms): 240 to 621 s each on 16 vCPUs (Intel Xeon).", "levels of the glass in our DFT code, once with HSE06 and twice with dielectric-dependent PBE0, 6 runs (125 atoms): 459 to 2,367 s each on 16 vCPUs (Intel Xeon).", "melt and quench of the insulator on the channel with PET-MAD, 10 runs (312 atoms): 1,367 to 1,935 s each on 16 vCPUs (AMD EPYC).", "r²SCAN relaxation of the stack in our DFT code, 10 runs (402 atoms): 409 to 1,261 s each on 16 vCPUs (Intel Xeon)."]}